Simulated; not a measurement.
{"formula": "Mg3Ag4Ga", "space_group": "I4/mmm", "property": "relaxed structure and formation energy", "method": {"name": "r²SCAN", "program": "dft", "known_error": "On alloys and other crystals with few anions or none in our tests, it missed measured formation enthalpies by 0.05 eV per atom and volumes by 1.5% on average. Its competing phases and elements may have used any of our builds. Put on one zero, their energies agreed within 0.13 meV per atom in nine of ten, but about one magnetic run in fifty ended in another state."}, "notes": ["A learned potential took the relaxation's first steps, and DFT finished it. No distortion of lower symmetry was looked for, except any that an order of spins or orbitals brings, so the crystal may be unstable against one.", "The hull is built from a list of measured and predicted phases of these elements, in the same method. Most of those were relaxed by a learned potential and then loosely by DFT, which in a few left the potential's cell as it was.", "In our tests the cohesive energies of 22 transition metals missed by 0.4 eV per atom on average, and a compound carries its elements' errors in proportion.", "The states at the Fermi level are averaged over about 0.1 eV.", "A label such as Mg1 counts that element's sites, in the structure's order.", "The formation energy is relative to hcp Mg, fcc Ag and α-Ga."], "values": {"formation_energy_eV_per_atom": -0.165, "energy_above_hull_meV_per_atom": 5, "cohesive_energy_eV_per_atom": 2.6, "band_gap_eV": 0.0, "states_at_fermi_level_per_eV_per_atom": 0.2, "unenhanced_sommerfeld_coefficient_mJ_per_K2_per_mol_of_atoms": 0.48, "density_g_per_cm3": 6.81, "volume_Å3_per_atom": 17.49, "magnetic_order": "none", "dimensions_of_bonding": 3, "is_polar": false, "nearest_neighbours_Å": {"Ag–Ga": 2.81, "Mg–Ag": 2.81}, "neighbours": {"Mg1": "8 Ag at 2.81 Å, 4 Ga at 3.26 Å and 2 Mg at 3.33 Å", "Mg2": "8 Ag (4 at 2.84 and 4 at 2.88 Å), 5 Mg (4 at 3.26 and 1 at 3.33 Å) and 1 Ga at 3.27 Å", "Ag": "6 Mg (2 at 2.81, 2 at 2.84 and 2 at 2.88 Å), 2 Ga at 2.81 Å and 5 Ag (1 at 3.21 and 4 at 3.26 Å)", "Ga": "8 Ag at 2.81 Å and 6 Mg (4 at 3.26 and 2 at 3.27 Å)"}, "lowest_mixture_of_other_formulas": [{"formula": "MgAgGa", "space_group": "P-62m", "share_of_atoms": 0.375, "formation_energy_eV_per_atom": -0.156, "structure_is_by_analogy": true}, {"formula": "MgAg", "space_group": "Pm-3m", "share_of_atoms": 0.375, "formation_energy_eV_per_atom": -0.211, "structure_is_from": "the Materials Project"}, {"formula": "MgAg3", "space_group": "Cmcm", "share_of_atoms": 0.25, "formation_energy_eV_per_atom": -0.13, "structure_is_by_analogy": true}], "energy_above_that_mixture_meV_per_atom": 5}, "structure": {"cell": {"a": 4.605, "c": 13.199}, "sites": [["Mg", "2a", 0, 0, 0], ["Mg", "4e", 0, 0, 0.2524], ["Ag", "8g", 0, 0.5, 0.1215], ["Ga", "2b", 0, 0, 0.5]], "relaxed_in": "r²SCAN", "before_relaxation": {"source": "a calculated one from the Alexandria database", "space_group": "Fmmm", "cell": {"a": 6.523, "b": 6.617, "c": 13.342}, "sites": [["Mg", "4a", 0, 0, 0], ["Mg", "8i", 0, 0, 0.2516], ["Ag", "16j", 0.25, 0.25, 0.123], ["Ga", "4b", 0, 0, 0.5]]}}, "notes_on_the_results": {"notes": ["The crystal's relaxation began in space group Fmmm with 8 atoms in the primitive cell, and ended within 0.03 Å of the higher symmetry of space group I4/mmm.", "No other structure of this formula was found to lie lower.", "No lower state came from starting with parallel spins."]}, "run_times": {"relaxation_and_ground_state": ["The learned potential PET-MAD, first guess at the structure, which DFT may not use (8 atoms): 13 s on 4 vCPUs (Intel Xeon).", "r²SCAN single point, 5 runs (8 atoms): from 6 s (243 k-points, light settings) to 13 s (243 k-points, spin-polarised, light settings) on 4 vCPUs (AMD EPYC), summing to 52 s.", "r²SCAN relaxation (8 atoms, 256 k-points, 7 steps): 6 s on 16 vCPUs (AMD EPYC).", "r²SCAN single point with band energies (8 atoms, 288 k-points, bands at 153 k-points): 15 s on 4 vCPUs (AMD EPYC).", "Together these used 6.9 vCPU-minutes."]}}